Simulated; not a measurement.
{"reaction": "Zr(MeCp)2Me(OMe) → Zr(MeCp)Me(OMe) + MeCp", "what": "Loss of MeCp from methoxo(methyl)bis(methylcyclopentadienyl)zirconium as a radical, in the gas", "ligands": {"MeCp": "methylcyclopentadienyl", "Me": "methyl", "OMe": "methoxo"}, "about": "Each species is calculated as one uncharged molecule in vacuum, in its lowest form found, whatever its form in a real solid, liquid or vapour. Molecules are chosen to fill series, and some have never been made.", "method": {"program": "The DFT code, in Gaussian basis sets, with all electrons and scalar relativity (X2C).", "structures": "Shapes, conformers and spins were searched with the learned potential OrbMol-v2. The lowest few of each spin were then relaxed in PBE0-D3(BJ), which also gave the harmonic vibrations. That used x2c-TZVPPall on C and H, and the energies' basis on other atoms.", "energies": "Single points on those structures, each with a search for lower electronic states, in x2c-TZVPPall (quadruple zeta from K on) with added diffuse functions, and with no counterpoise correction. Open shells are unrestricted, and so is a singlet where that lowers it. Each species has the spin that is lowest in ωB97M-V, which is the main method. ωB97M(2) is a double hybrid. Its second-order term can fail badly for a partly filled d shell, above all in the first row.", "CCSD(T)": "On restricted Hartree–Fock orbitals, in x2c-TZVPPall, plus MP2's change on going to x2c-QZVPPall with added diffuse functions. Hf to Hg instead have cc-pwCVTZ-PP and cc-pwCVQZ-PP, with core potentials. The valence is correlated, with any shells just under it, and the rest is frozen. It isn't extrapolated to a complete basis.", "thermal_terms": "An ideal gas at 1 bar, of rigid rotors with PBE0-D3(BJ)'s unscaled harmonic vibrations. The entropy of modes under about 100 cm⁻¹ is damped by Grimme's formula. Only one conformer counts, so entropies and free energies of floppy molecules are rough. All the methods share these terms, and the spin–orbit shift.", "charges_and_bond_orders": "Intrinsic charges and spin populations come from the DFT code's own form of intrinsic atomic orbitals, and bond orders are Wiberg–Mayer indices in similar orbitals.", "spin_orbit_coupling": "Its shift is that of self-consistent two-component PBE0, in a triple-zeta basis with spin–orbit core potentials on heavy atoms. A light degenerate radical has its first-order lowering instead, and a free F, Cl or Br atom has its hydride's shift plus that lowering (an atom's from the DFT code's built-in PBE atom)."}, "check_against_measurements": "This reaction counts as unchecked, as the check had too few cases like it. On 30 measured transition metals' bond enthalpies (nearly all to F, Cl or methyl, and none of them to Zr or Hf), ωB97M-V is off by a mean of 18 kJ/mol (4.8%), and passes the marks that were set beforehand.", "check_of_the_search": "Of 139 random reactions that were searched again, with 2.5 times the effort and other random starts, 0 of 263 species and 2 of 32 saddles came out over 4 kJ/mol lower. The largest fall in a barrier was 41 kJ/mol (13%). The reaction enthalpies moved by a mean of 0.1 kJ/mol (0.04%). That leaves out 1 whose repeat hadn't ended.", "products_less_reactants": {"enthalpy_at_298_K_kJ_per_mol": {"ωB97M-V": 387.4, "PBE0-D3(BJ)": 371.9, "r²SCAN-D4": 362.3, "ωB97M(2)": 399.3, "CCSD(T)": 395.8}, "agreement": "The 5 values agree on its sign. They span 37 kJ/mol, or 10% of ωB97M-V's.", "its_parts_kJ_per_mol": {"ωB97M-V electronic energy": 403.1, "spin–orbit shift": -0.1, "PBE0-D3(BJ) zero-point energy": -20.1, "heating to 298 K": 4.4}, "PBE0-D3(BJ)_entropy_at_298_K_J_per_mol_K": 241, "ωB97M-V_Gibbs_energy_at_1_bar_kJ_per_mol": {"298 K": 316, "500 K": 268, "700 K": 221}, "D3(BJ)_dispersion's_part_of_PBE0's_value_kJ_per_mol": 34.4}, "the_broken_bond_in_PBE0-D3(BJ)": {"ligand": "MeCp", "binds": "by 5 of its 5 possible donor atoms", "distances_Å": {"Zr–C": [2.515, 2.541, 2.551, 2.553, 2.57]}, "sum_of_those_bonds'_orders": 1.12, "ligand's_intrinsic_charge_e": -0.31, "ligand's_Bader_charge_e": -0.51, "electronic_energy_to_part_the_unrelaxed_fragments_kJ_per_mol": 463, "their_relaxation_afterwards_kJ_per_mol": {"the rest": -52, "the ligand": -23}}, "ceilings_on_the_rate": {"method": "A rough ceiling, as no path was searched: the equilibrium constant, times the rate at which the two products would rejoin if every collision of hard spheres 5 Å across did so, and at most kT/h. A barrier to rejoining, a change of spin or the need to line up makes the real rate lower, perhaps by powers of ten. It's the forward rate alone, in the high-pressure limit, so a small molecule at a reactor's pressure can be far slower, and a surface far faster. The rates aren't checked against measurements, and an error of 10 kJ/mol changes one 8-fold at 300 °C. The methods share their entropies, whose error can be tenfold too, and isn't in the spread.", "200 °C": {"log10_of_the_rate_per_s": {"ωB97M-V": -20.5, "PBE0-D3(BJ)": -18.8, "r²SCAN-D4": -17.8, "ωB97M(2)": -21.9, "CCSD(T)": -21.5}, "spread_across_methods_in_powers_of_ten": 4.1, "in_ωB97M-V": {"set_by": "the products' parting", "ΔH_kJ_per_mol": 387, "log10_of_the_prefactor_of_exp(−ΔH/RT)_per_s": 22.2}}, "300 °C": {"log10_of_the_rate_per_s": {"ωB97M-V": -13.2, "PBE0-D3(BJ)": -11.8, "r²SCAN-D4": -10.9, "ωB97M(2)": -14.3, "CCSD(T)": -13.9}, "spread_across_methods_in_powers_of_ten": 3.4, "in_ωB97M-V": {"set_by": "the products' parting", "ΔH_kJ_per_mol": 386, "log10_of_the_prefactor_of_exp(−ΔH/RT)_per_s": 22.0}}, "400 °C": {"log10_of_the_rate_per_s": {"ωB97M-V": -8.0, "PBE0-D3(BJ)": -6.8, "r²SCAN-D4": -6.1, "ωB97M(2)": -8.9, "CCSD(T)": -8.7}, "spread_across_methods_in_powers_of_ten": 2.9, "in_ωB97M-V": {"set_by": "the products' parting", "ΔH_kJ_per_mol": 385, "log10_of_the_prefactor_of_exp(−ΔH/RT)_per_s": 21.9}}}, "species": [{"species": "Zr(MeCp)2Me(OMe)", "name": "methoxo(methyl)bis(methylcyclopentadienyl)zirconium", "formula": "C14H20OZr", "spin": "singlet", "starts_relaxed": {"by the learned potential": 32, "by DFT, until clearly higher": 2}, "in_PBE0-D3(BJ)": {"bonds_to_the_centre": [{"ligand": "MeCp", "count": 1, "binds": "by 5 of its 5 possible donor atoms", "distances_Å": {"Zr–C": [2.515, 2.541, 2.551, 2.553, 2.57]}, "sum_of_those_bonds'_orders": 1.12, "ligand's_intrinsic_charge_e": -0.31}, {"ligand": "MeCp", "count": 1, "binds": "by 5 of its 5 possible donor atoms", "distances_Å": {"Zr–C": [2.51, 2.522, 2.533, 2.543, 2.562]}, "sum_of_those_bonds'_orders": 1.15, "ligand's_intrinsic_charge_e": -0.29}, {"ligand": "Me", "count": 1, "distances_Å": {"Zr–C": 2.281}, "bond_order": 0.82, "relaxed_force_constant_N_per_m": 157, "ligand's_intrinsic_charge_e": -0.38}, {"ligand": "OMe", "count": 1, "distances_Å": {"Zr–O": 1.939}, "bond_order": 0.98, "relaxed_force_constant_N_per_m": 307, "ligand's_intrinsic_charge_e": -0.36}], "angles_degrees": {"C–Zr–MeCp": [103], "C–Zr–O": [98], "MeCp–Zr–MeCp": [130], "MeCp–Zr–O": [108, 109]}, "centre's_charge_e": {"intrinsic": 1.34, "Bader": 2.21}, "dipole_moment_D": 1.72, "highest_filled_level_eV": -6.19, "orbital_gap_eV": 5.75, "zero_point_energy_kJ_per_mol": 790.4, "entropy_at_298_K_J_per_mol_K": 577, "strongest_harmonic_infrared_bands_[cm⁻¹,km/mol]": [[807, 157], [821, 82], [1215, 386], [2982, 122], [3051, 101]], "atoms_Å": "Zr 0.000 0.000 0.000; C -1.431 -0.996 -1.813; C -2.045 -1.429 -0.616; C -3.398 -1.047 -0.125; C -1.136 -2.287 0.027; C 0.014 -2.426 -0.788; C -0.175 -1.641 -1.933; H -1.876 -0.330 -2.538; H -3.427 -1.022 0.964; H -4.147 -1.767 -0.466; H -3.692 -0.063 -0.493; H -1.287 -2.750 0.991; H 0.884 -3.021 -0.556; H 0.518 -1.530 -2.752; C 0.318 2.400 -0.744; C 1.297 2.195 0.251; C 1.376 2.875 1.575; C 2.206 1.238 -0.252; C 1.796 0.862 -1.546; C 0.619 1.578 -1.851; H -0.534 3.058 -0.658; H 2.086 3.707 1.542; H 1.710 2.190 2.356; H 0.408 3.277 1.873; H 3.069 0.859 0.273; H 2.295 0.152 -2.186; H 0.056 1.518 -2.769; C 1.390 -0.980 1.521; H 1.765 -0.230 2.225; H 0.830 -1.722 2.096; H 2.258 -1.485 1.087; C -2.056 1.685 1.907; O -1.277 0.758 1.247; H -1.771 1.747 2.964; H -3.118 1.415 1.863; H -1.949 2.688 1.473"}}, {"species": "Zr(MeCp)Me(OMe)", "name": "methoxo(methyl)(methylcyclopentadienyl)zirconium", "formula": "C8H13OZr", "spin": "doublet", "⟨S²⟩_in_ωB97M-V": 0.752, "starts_relaxed": {"by the learned potential": 32, "by DFT, until clearly higher": 3}, "in_PBE0-D3(BJ)": {"bonds_to_the_centre": [{"ligand": "MeCp", "count": 1, "binds": "by 5 of its 5 possible donor atoms", "distances_Å": {"Zr–C": [2.447, 2.479, 2.479, 2.561, 2.577]}, "sum_of_those_bonds'_orders": 1.22, "ligand's_intrinsic_charge_e": -0.37}, {"ligand": "Me", "count": 1, "distances_Å": {"Zr–C": 2.257}, "bond_order": 0.79, "relaxed_force_constant_N_per_m": 161, "ligand's_intrinsic_charge_e": -0.44}, {"ligand": "OMe", "count": 1, "distances_Å": {"Zr–O": 1.922}, "bond_order": 1.04, "relaxed_force_constant_N_per_m": 374, "ligand's_intrinsic_charge_e": -0.34}], "angles_degrees": {"C–Zr–MeCp": [111], "C–Zr–O": [113], "MeCp–Zr–O": [136]}, "centre's_charge_e": {"intrinsic": 1.16, "Bader": 1.88}, "centre's_intrinsic_spin_population": 0.98, "dipole_moment_D": 1.41, "highest_filled_level_eV": -4.35, "orbital_gap_eV": 3.2, "zero_point_energy_kJ_per_mol": 489.3, "entropy_at_298_K_J_per_mol_K": 498, "strongest_harmonic_infrared_bands_[cm⁻¹,km/mol]": [[474, 83], [793, 64], [1214, 496], [3008, 136], [3076, 77]], "atoms_Å": "Zr 0.000 0.000 0.000; C -1.358 -1.640 -1.268; C -2.318 -1.053 -0.403; C -3.501 -0.249 -0.821; C -1.954 -1.382 0.912; C -0.784 -2.180 0.883; C -0.432 -2.361 -0.474; H -1.379 -1.599 -2.347; H -3.801 0.450 -0.040; H -3.295 0.324 -1.726; H -4.354 -0.900 -1.031; H -2.469 -1.050 1.802; H -0.288 -2.614 1.738; H 0.414 -2.923 -0.841; C -1.048 1.848 0.762; H -1.770 2.195 0.011; H -0.336 2.666 0.926; H -1.606 1.701 1.693; C 3.180 0.467 -0.780; O 1.843 0.326 -0.436; H 3.585 1.402 -0.380; H 3.301 0.481 -1.868; H 3.774 -0.361 -0.380"}}, {"species": "MeCp", "name": "methylcyclopentadienyl radical", "formula": "C6H7", "smiles": "CC1=CC=C[CH]1", "spin": "doublet", "⟨S²⟩_in_ωB97M-V": 0.765}], "run_times": ["search over shapes, conformers and spins, with the learned potential OrbMol-v2, 3 runs (13 to 36 atoms): 31 to 282 s each on 4 vCPUs (AMD EPYC).", "PBE0-D3(BJ) relaxations and vibrations, in the DFT code (36 atoms): 672 s on 16 vCPUs (AMD EPYC).", "single points in four functionals, with PBE0's charges and bond orders, in the DFT code (36 atoms): 350 s on 16 vCPUs (AMD EPYC).", "PBE0-D3(BJ) relaxations and vibrations, in the DFT code (23 atoms): 886 s on 8 vCPUs (AMD EPYC).", "single points in four functionals, with PBE0's charges and bond orders, in the DFT code (23 atoms): 490 s on 8 vCPUs (AMD EPYC).", "PBE0-D3(BJ) relaxations and vibrations, in the DFT code (13 atoms): 57 s on 4 vCPUs (AMD EPYC).", "single points in four functionals, with PBE0's charges and bond orders, in the DFT code (13 atoms): 67 s on 4 vCPUs (AMD EPYC).", "PBE0 single points without and with spin–orbit coupling, in the DFT code (36 atoms): 46 s on 16 vCPUs (AMD EPYC).", "CCSD(T) in a triple-zeta basis, and MP2 in a quadruple-zeta one, in the DFT code, 2 runs (23 to 36 atoms): 77 to 147 s each on one H100.", "PBE0 single points without and with spin–orbit coupling, in the DFT code (23 atoms): 223 s on 8 vCPUs (AMD EPYC).", "PBE0 single points without and with spin–orbit coupling, in the DFT code (13 atoms): 19 s on 4 vCPUs (AMD EPYC).", "CCSD(T) in a triple-zeta basis, and MP2 in a quadruple-zeta one, in the DFT code (13 atoms): 118 s on 16 vCPUs (AMD EPYC).", "PBE0-D3(BJ) single points of the two unrelaxed fragments, in the DFT code (23 atoms): 22 s on 16 vCPUs (AMD EPYC)."]}